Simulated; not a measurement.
{"formula": "Cu2MgSiSe2S2", "space_group": "C2", "property": "electric field gradients and quadrupole couplings", "method": {"name": "r²SCAN", "program": "dft", "known_error": "In our tests on 74 crystals, 83 quadrupole couplings of various elements lay typically 10% from the measured ones, and within 25% four times in five, though small ones can be far off."}, "notes": ["The gradients are for atoms at rest. Vzz is the tensor's principal value of largest size. A coupling is the size of eQVzz/h, for the isotope's tabulated quadrupole moment Q (Stone, IAEA, INDC(NDS)-0833, 2021).", "The remaining notes are on the crystal's structure and ground state.", "r²SCAN puts Cu's and Ag's filled d levels too high, so such a compound's gap is typically 0.6 to 1.1 eV too narrow, and can close."], "caution": "Some of these results are doubtful; see the notes after them.", "structure": {"cell": {"a": 11.84, "b": 5.529, "c": 5.541, "beta": 117.09}, "sites": [["Cu", "4c", 0.2504, 0, 0.2787], ["Mg", "2a", 0, 0.5118, 0], ["Si", "2b", 0, 0.9853, 0.5], ["Se", "4c", 0.1303, 0.2221, 0.8578], ["S", "4c", 0.1239, 0.7693, 0.3985]], "relaxed_in": "r²SCAN", "starting_structure": "a calculated one from the Open Quantum Materials Database"}, "values": {"sites": {"Cu": {"Vzz_1e21_V_per_m2": -1.52, "asymmetry": 0.54, "Vzz_axis": "at 30° to its shortest bond (to S)", "isotope": "63Cu", "quadrupole_coupling_size_MHz": 8.09, "highest_NQR_line_MHz": 4.23}, "Mg": {"Vzz_1e21_V_per_m2": 1.25, "asymmetry": 0.06, "isotope": "25Mg", "quadrupole_coupling_size_MHz": 6.01, "highest_NQR_line_MHz": 1.8}, "Si": {"Vzz_1e21_V_per_m2": -0.134, "asymmetry": 0.96}, "Se": {"Vzz_1e21_V_per_m2": 25.0, "asymmetry": 0.15}, "S": {"Vzz_1e21_V_per_m2": 10.3, "asymmetry": 0.08, "isotope": "33S", "quadrupole_coupling_size_MHz": 17.3, "highest_NQR_line_MHz": 8.65}}}, "ground_state": {"method": "r²SCAN", "program": "dft", "energy_above_hull_meV_per_atom": 22, "magnetic_order": "none"}, "notes_on_the_results": {"notes": ["By Löwdin's projections, Cu's d orbitals hold 9.84 electrons, and dxy + dx²−y² − (dxz + dyz)/2 − dz² is 0.00, with z along the axis of Vzz. These counts move charge from anions to cations, so they compare only between sites with like neighbours, and to about 0.03 electron. A positive imbalance makes Vzz more positive, but uneven p orbitals, which aren't counted, often outweigh it.", "Where the asymmetry is near 1, Vzz's sign and axis say little."]}, "run_times": {"this_property": ["r²SCAN single point with electric field gradients (8 atoms, 245 k-points): 20 s on 4 vCPUs (AMD EPYC).", "r²SCAN single point (8 atoms, 245 k-points): 28 s on 4 vCPUs (AMD EPYC).", "Together these used 3.2 vCPU-minutes."]}}